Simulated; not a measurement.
{"formula": "Ba8In8O19", "space_group": "Cm", "property": "surface energy and band edges", "of": {"face": "(0 1 0)", "terminations": ["Ba, with In2O4 at 1.63 Å beneath it as cut", "3 Ba, with 4 O at 0.44 Å beneath it as cut"]}, "method": {"name": "r²SCAN on a slab, with HSE06 for the band edges that are marked so", "program": "dft", "known_error": "In our tests on ten faces, ionisation energies were on average 0.4 eV off in HSE06 and 0.8 in r²SCAN, and up to 1.1 and 1.7 too low (MgO), and seven faces' affinities 0.3 and 0.4 eV off on average, and up to 0.9 and 1.2; the surface energy is untested."}, "notes": ["The band edges are the crystal's own, and leave out the face's states in the gap, which either side may hold.", "The cut parts a slightly buckled plane of atoms, and a face that ends in the whole plane can have very different values.", "The cut breaks 20.5 Ba–O (2.64 to 3.10 Å) and 5.5 In–O (2.28 to 2.35 Å) bonds per nm², for the two new faces together.", "The slab's two sides differ, so its energy and stress are their means, and any pair of numbers is in the order of the terminations.", "The slab is bare and stoichiometric. A learned potential (PET-OMat) chose its cut and starting positions, from which r²SCAN relaxed it, with its middle held. A reconstruction may have been missed.", "The remaining notes are on the crystal's structure and ground state.", "The gap of an oxide of Zn, Cd, In or tetravalent Sn in r²SCAN is often half the real one."], "caution": "Some of these results are doubtful; see the notes after them.", "structure": {"cell": {"a": 8.632, "b": 16.593, "c": 8.498, "beta": 91.66}, "sites": [["Ba", "4b", 0, 0.1372, 0], ["Ba", "4b", -0.0008, 0.36, 0.5024], ["Ba", "4b", 0.0183, 0.3614, 0.9884], ["Ba", "4b", 0.0235, 0.1454, 0.4871], ["In", "2a", 0.2398, 0, 0.7801], ["In", "2a", 0.3007, 0, 0.2261], ["In", "2a", 0.7503, 0, 0.3308], ["In", "2a", 0.8013, 0, 0.6852], ["In", "4b", 0.2585, 0.2526, 0.2419], ["In", "4b", 0.2576, 0.2527, 0.7441], ["O", "2a", 0.0053, 0, 0.8278], ["O", "2a", 0.365, 0, 0.9926], ["O", "2a", 0.5077, 0, 0.3554], ["O", "4b", 0.0074, 0.2412, 0.7469], ["O", "4b", 0.008, 0.2595, 0.2471], ["O", "4b", 0.2162, 0.1133, 0.2605], ["O", "4b", 0.2198, 0.3883, 0.7602], ["O", "4b", 0.2604, 0.2583, 0.4926], ["O", "4b", 0.2619, 0.243, 0.9933], ["O", "4b", 0.275, 0.1144, 0.702], ["O", "4b", 0.2832, 0.39, 0.2181]], "relaxed_in": "r²SCAN", "starting_structure": "a calculated one from the Materials Project", "slab": {"atoms": 105, "thickness_A": 24.9, "surface_cell": {"a": 8.5, "b": 8.63, "gamma": 91.7}}}, "values": {"mean_surface_energy_J_per_m2": 0.92, "ionisation_energy_eV": [3.48, 2.57], "electron_affinity_eV": [1.62, 0.71], "ionisation_energy_hse06_eV": [3.79, 2.93], "electron_affinity_hse06_eV": [1.28, 0.42], "empty_surface_states_below_conduction_bottom_eV": 0.41, "mean_tensile_surface_stress_averaged_over_directions_N_per_m": 0.9, "outer_atoms_move_out_from_slab_middle_A": [{"Ba": -0.05}, {"Ba": {"least": -0.3, "greatest": -0.07}}]}, "ground_state": {"method": "r²SCAN", "program": "dft", "energy_above_hull_meV_per_atom": 15, "magnetic_order": "none"}, "notes_on_the_results": {"notes": ["The lowest of the face's empty states lies only 1.12 eV under the lower of the two vacuum levels. If it's on that side, it may reach well outside the face."]}, "run_times": {"this_property": ["The learned potential PET-OMat, first guess at the structure, which DFT may not use (35 atoms): 10 s on 4 vCPUs (AMD EPYC).", "The learned potential PET-OMat, screening and relaxations of candidate slabs, 5 runs: from 75 s (at most 128 atoms, 1 face) to 5.3 min (at most 128 atoms, 12 faces) on 16 vCPUs, summing to 16 min.", "r²SCAN single point, 22 runs: from 13 s (35 atoms, 3×3×3 k-mesh) to 10 min (105 atoms, 42 k-points, cell with vacuum) on 16 vCPUs, summing to 58 min.", "r²SCAN single point, 3 runs: from 20 s (35 atoms, 3×3×3 k-mesh) to 42 s (70 atoms, 9 k-points, cell with vacuum) on 16 vCPUs (AMD EPYC), summing to 86 s.", "r²SCAN single point (35 atoms, 336 k-points): 9 s on one H100 GPU.", "r²SCAN relaxation in a fixed cell (70 atoms, 4 k-points, cell with vacuum, 6 steps): 37 s on 16 vCPUs (AMD EPYC).", "r²SCAN relaxation in a fixed cell, 3 runs (4 k-points, cell with vacuum): from 42 s (70 atoms, 6 steps) to 1.9 min (105 atoms, 7 steps) on 16 vCPUs (AMD EPYC), summing to 4.0 min.", "r²SCAN single point with band energies, 3 runs: from 16 s (35 atoms, 3×3×3 k-mesh, bands at 1 k-point) to 3.6 min (105 atoms, 9 k-points, bands at 20 k-points, cell with vacuum) on 16 vCPUs (AMD EPYC), summing to 7.2 min.", "r²SCAN single point with band energies (35 atoms, 20 k-points, bands at 1 k-point): 34 s on 4 vCPUs (AMD EPYC).", "HSE06 single point with band energies (35 atoms, 3×3×3 k-mesh, bands at 3 k-points): 50 s on 32 vCPUs (Intel Xeon).", "HSE06 single point, 2 runs (70 atoms, 4 k-points, cell with vacuum): 1.8 to 2.4 min each on 16 vCPUs.", "Together these used 25 vCPU-hours and 9 s of an H100.", "These runs were for 7 cuts of its faces together."]}}